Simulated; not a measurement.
{"formula": "AuPuBr6", "space_group": "C2/m", "property": "effective masses", "method": {"name": "r²SCAN+rVV10 without spin–orbit coupling or phonons, as the bare bands' conductivity masses, averaged over each edge's carriers at 300 K", "program": "The DFT code and BoltzTraP2 26.3.1", "known_error": "We have no test on magnets or on bands as narrow as its electrons', whose masses depend strongly on the functional, and whose real carriers often hop as small polarons."}, "notes": ["A carrier's mass is the harmonic mean over directions.", "The distance to the next band is the least at one k-point, among the states within 0.1 eV of the edge.", "The moments are held in their order, which a real crystal may have lost at 300 K. Another order, even of nearly the same energy, can halve or double a heavy mass.", "Values are capped at 50 mₑ. A heavier mass is only rough, and the interpolation's noise can make it far too light.", "In reality an actinide's 5f bands are much changed by spin–orbit coupling and by correlation, which are left out, so the figures for any edge that is made of them are only a rough guide.", "The remaining notes are on the crystal's structure and ground state.", "A partly filled 5f shell has several states in r²SCAN, and a calculation can end in one that is up to 0.1 eV per atom above the lowest, with another gap and another ranking of the magnetic orders.", "r²SCAN puts the filled 5f levels of plutonium too high and the empty ones too low, so the real gap may be much wider than r²SCAN's, as it was by 1.5 to 2 eV in our tests of three dioxides.", "r²SCAN+rVV10 can choose the wrong magnetic order, or give one to a crystal that really has none."], "caution": "Some of these results are doubtful; see the notes after them.", "values": {"electron_mass_mₑ": 4.3, "electron_masses_by_direction_mₑ": {"along [10−1]": 1.6, "along [101]": 16, "along b": "over 50"}, "electron_density_of_states_mass_mₑ": 8.5, "effective_density_of_conduction_states_at_300_K_per_cm3": 6.2e+20, "distance_to_the_next_conduction_band_of_its_spin_eV": 0.0, "hole_mass_mₑ": 1.5, "hole_masses_by_direction_mₑ": {"along [101]": 0.68, "along b": 2.2, "along [10−1]": "over 50"}, "hole_density_of_states_mass_mₑ": 3.4, "effective_density_of_valence_states_at_300_K_per_cm3": 1.6e+20, "distance_to_the_next_valence_band_of_its_spin_eV": 0.41}, "structure": {"cell": {"a": 6.927, "b": 11.453, "c": 6.998, "beta": 115.23}, "sites": [["Au", "2a", 0, 0, 0], ["Pu", "2d", 0, 0.5, 0.5], ["Br", "4i", 0.2738, 0, 0.7295], ["Br", "8j", 0.2291, 0.1708, 0.2363]], "relaxed_in": "r²SCAN+rVV10", "starting_structure": "a calculated one from the Alexandria database"}, "ground_state": {"method": "r²SCAN+rVV10", "program": "dft", "energy_above_hull_meV_per_atom": 55, "magnetic_order": "antiferromagnetic"}, "notes_on_the_results": {"notes": ["Electrons: 1.60 mₑ along [10−1], 15.8 along [101] and 55 along b, with a harmonic mean of 4.26. Their density-of-states mass, with all bands and valleys, is 8.45 mₑ. At the edge's own wavevector, the next band of its spin lies 0.18 eV higher. Among the states within 0.1 eV of the edge, that vertical distance falls to zero.", "Holes: 0.68 mₑ along [101], 2.17 along b and 330 along [10−1], with a harmonic mean of 1.55. Their density-of-states mass, with all bands and valleys, is 3.39 mₑ. At the edge's own wavevector, the next band of its spin lies 0.50 eV lower. Among the states within 0.1 eV of the edge, that vertical distance falls to about 0.41 eV.", "The gap of these bands, 0.33 eV, is well under HSE06's, 1.03, so their edges may be other states than the real ones, or have other shapes.", "The magnetic cell is twice as large as the crystal's primitive cell. That folds the bands, so the next band can be the same one, brought from another wavevector.", "The remaining notes are on the crystal's structure and ground state.", "The ground state's moments on plutonium are the spins alone, without the orbital moments that spin–orbit coupling brings. The real moments on plutonium, and their order, may be quite different, or they may vanish."]}, "run_times": {"this_property": ["r²SCAN+rVV10 single point with band energies, 5 runs (16 atoms, 96 k-points, spin-polarised): from 80 s (bands at 40 k-points) to 3.4 min (bands at 320 k-points) on 16 vCPUs (Intel Xeon), summing to 13 min.", "BoltzTraP2, band interpolation and Boltzmann transport (16 atoms, 10 bands, 521 irreducible k-points): 5 s on 4 vCPUs (Intel Xeon).", "Together these used 3.5 vCPU-hours."]}}